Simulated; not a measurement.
{"formula": "C18H28N4O2S2Si", "space_group": "P-1", "property": "relaxed structure and formation energy", "method": {"name": "r²SCAN+rVV10", "program": "dft", "known_error": "On molecular and organic crystals with hydrogen in our tests, none with a Hubbard U, it put 14 formation energies 0.1 eV per atom below their measured enthalpies, and made volumes 5% too small, on average. Its competing phases and elements may have used any of our builds. Put on one zero, their energies agreed within 0.13 meV per atom in nine of ten, but about one magnetic run in fifty ended in another state."}, "notes": ["The hull is built from a list of measured and predicted phases of these elements, in the same method. Most of those were relaxed by a learned potential and then loosely by DFT, which in a few left the potential's cell as it was.", "The formation energy leaves out zero-point energy, which matters with so much hydrogen.", "The cohesive energy is relative to free atoms, and not to free molecules.", "An organic compound can lie far above the hull and still keep, since its bonds change only over high barriers.", "The groups are judged by their atoms' distances, and leave out bonds to metals.", "A label such as N1 counts that element's sites, in the structure's order.", "Our list of phases has no other structure of this formula, so none was compared.", "In a crystal of molecules, the gap in r²SCAN+rVV10 was typically 35 to 45% narrower than by G₀W₀ in our tests."], "values": {"formation_energy_eV_per_atom": -0.216, "energy_above_hull_meV_per_atom": 172, "cohesive_energy_eV_per_atom": 4.58, "band_gap_eV": 3.13, "gap_is_direct": false, "least_direct_gap_eV": 3.2, "density_g_per_cm3": 1.38, "volume_Å3_per_atom": 9.32, "magnetic_order": "none", "covalent_groups_of_non_metals_per_formula_unit": {"C18H28N4O2S2Si": 1}, "dimensions_of_bonding": 0, "is_polar": false, "nearest_neighbours_Å": {"H–C": 1.08, "N–C": 1.18, "C–O": 1.31, "C–S": 1.6, "Si–O": 1.75}, "neighbours": {"N1": "1 C at 1.18 Å and 1 Si at 1.84 Å (C–N–Si 169°)", "N2": "2 C at 1.32 and 1.49 Å (121° apart) and 1 Si at 1.91 Å", "H1, H2, H3, H4, H5, H6, H7, H8, H9, H10, H11, H12, H13 and H14": "1 C at 1.08 to 1.10 Å", "Si": "2 O at 1.75 Å and 4 N (2 at 1.84 and 2 at 1.91 Å) [SiO₂N₄ octahedron]", "C1": "1 H at 1.08 Å and 2 C at 1.37 and 1.42 Å (C–C–C 123°)", "C2": "1 N at 1.32 Å and 2 C at 1.42 and 1.50 Å", "C3": "1 O at 1.31 Å and 2 C at 1.37 and 1.49 Å", "C4, C7, C8 and C9": "3 H at 1.08 to 1.10 Å and 1 C at 1.49 to 1.53 Å", "C5": "1 N at 1.18 Å and 1 S at 1.60 Å (N–C–S 180°)", "C6": "1 H at 1.09 Å, 1 N at 1.49 Å and 2 C at 1.52 and 1.53 Å", "O": "1 C at 1.31 Å and 1 Si at 1.75 Å (C–O–Si 125°)", "S": "1 C at 1.60 Å"}, "lowest_mixture_of_other_formulas": [{"formula": "(NH4)2S", "space_group": "Fm-3m", "share_of_atoms": 0.4, "formation_energy_eV_per_atom": -0.377, "structure_is_from": "OQMD"}, {"formula": "CH4", "space_group": "I-43m", "share_of_atoms": 0.273, "formation_energy_eV_per_atom": -0.258, "structure_is_from": "the Materials Project"}, {"formula": "C", "share_of_atoms": 0.273}, {"formula": "SiO2", "space_group": "P3_221", "share_of_atoms": 0.054, "formation_energy_eV_per_atom": -3.055, "structure_is_from": "the Materials Project"}], "energy_above_that_mixture_meV_per_atom": 172}, "structure": {"cell": {"a": 6.852, "b": 8.578, "c": 9.112, "alpha": 75.25, "beta": 86.02, "gamma": 81.94}, "sites": [["N", "2i", 0.1375, 0.8166, 0.1194], ["N", "2i", 0.1278, 0.9499, 0.8214], ["H", "2i", -0.0135, 0.5872, 0.8401], ["H", "2i", -0.0048, 0.1587, 0.5637], ["H", "2i", 0.1916, 0.655, 0.6385], ["H", "2i", 0.1973, 0.1825, 0.7623], ["H", "2i", 0.1886, 0.0374, 0.4912], ["H", "2i", 0.2164, 0.2375, 0.494], ["H", "2i", 0.3296, 0.4505, 0.0397], ["H", "2i", 0.3153, 0.8295, 0.5889], ["H", "2i", 0.3518, 0.3781, 0.8714], ["H", "2i", 0.3886, 0.6702, 0.7455], ["H", "2i", 0.4834, 0.2664, 0.03], ["H", "2i", 0.476, 0.8552, 0.3448], ["H", "2i", 0.5056, 0.0175, 0.839], ["H", "2i", 0.4806, 0.0658, 0.3209], ["Si", "1a", 0, 0, 0], ["C", "2i", 0.0183, 0.2968, 0.1327], ["C", "2i", 0.1216, 0.8075, 0.7927], ["C", "2i", 0.1772, 0.2465, 0.0493], ["C", "2i", 0.1549, 0.128, 0.5571], ["C", "2i", 0.205, 0.7057, 0.215], ["C", "2i", 0.2354, 0.0764, 0.7167], ["C", "2i", 0.2603, 0.7397, 0.6831], ["C", "2i", 0.3441, 0.3425, 0.9958], ["C", "2i", 0.4591, 0.0387, 0.7228], ["O", "2i", 0.1954, 0.1071, 0.0127], ["S", "2i", 0.2981, 0.5556, 0.3445]], "relaxed_in": "r²SCAN+rVV10", "before_relaxation": {"source": "a measured one from the Crystallography Open Database", "space_group": "P-1", "cell": {"a": 7.022, "b": 8.619, "c": 9.369, "alpha": 76.05, "beta": 84.67, "gamma": 82.25}, "sites": [["N", "2i", 0.1293, 0.8163, 0.1152], ["N", "2i", 0.1318, 0.95, 0.8243], ["H", "2i", 0.0015, 0.5974, 0.8573], ["H", "2i", 0.0325, 0.1426, 0.5722], ["H", "2i", 0.1808, 0.6949, 0.6229], ["H", "2i", 0.2074, 0.1746, 0.7641], ["H", "2i", 0.2179, 0.038, 0.5166], ["H", "2i", 0.2258, 0.2234, 0.5137], ["H", "2i", 0.3175, 0.4383, 0.0358], ["H", "2i", 0.3178, 0.8318, 0.6124], ["H", "2i", 0.3453, 0.3692, 0.8904], ["H", "2i", 0.3553, 0.6629, 0.7287], ["H", "2i", 0.4559, 0.2753, 0.0337], ["H", "2i", 0.4775, 0.8679, 0.325], ["H", "2i", 0.4925, 0.0196, 0.8364], ["H", "2i", 0.4935, 0.0555, 0.3052], ["Si", "1a", 0, 0, 0], ["C", "2i", 0.0155, 0.2942, 0.1334], ["C", "2i", 0.1251, 0.8101, 0.793], ["C", "2i", 0.1701, 0.2452, 0.0521], ["C", "2i", 0.1735, 0.1244, 0.5675], ["C", "2i", 0.1932, 0.7094, 0.2062], ["C", "2i", 0.243, 0.0762, 0.7242], ["C", "2i", 0.2562, 0.7441, 0.6793], ["C", "2i", 0.3366, 0.3402, 0.9984], ["C", "2i", 0.4605, 0.0398, 0.7334], ["O", "2i", 0.19, 0.1038, 0.0153], ["S", "2i", 0.2822, 0.5614, 0.332]]}}, "measured": ["Measured at 173 K: a = 7.022 Å, b = 8.619 Å, c = 9.369 Å, α = 76.05°, β = 84.67° and γ = 82.25° (Inorganic Chemistry, 2005; COD 4308980). The relaxed volume is 5.8% smaller. In the measured cell, the relaxed fractional coordinates put every atom but H within 0.17 Å of its measured place, and every H within 0.35 Å. A measured place of H is often rough, above all where it was found with X-rays, which hardly see H and put it too near the atom that it is bonded to."], "notes_on_the_results": {"notes": ["DFT reaches this structure both by itself and after a learned potential has taken the relaxation's first steps. No distortion of lower symmetry was looked for, except any that an order of spins or orbitals brings, so the crystal may be unstable against one.", "Its volume ends 6% smaller than in the measured structure from which it began. The calculation leaves out thermal and zero-point expansion.", "The strongest bonds, judged by their lengths, form separate H₂₈SiC₁₈O₂N₄S₂ groups, and the shortest contact between those is H–H at 2.38 Å. Between atoms other than H it is C–O at 3.38 Å.", "The formation energy is relative to N₂ molecules, H₂ molecules, diamond Si, graphite, O₂ molecules and orthorhombic S₈.", "No moments survive from a start with parallel spins.", "The band gap is indirect, from a point near k = (0.07, −0.36, 0.34) to a point near k = (0.33, 0.2, 0.33). The least direct gap lies at a point near k = (0.5, 0.2, −0.29). Here k is in the reciprocal axes of the conventional cell."]}, "run_times": {"relaxation_and_ground_state": ["The learned potential PET-MAD, first guess at the structure, which DFT may not use (55 atoms): 36 s on 4 vCPUs (AMD EPYC).", "r²SCAN+rVV10 single point, 2 runs (55 atoms, 18 k-points, spin-polarised): 10 to 12 s each on 16 vCPUs (AMD EPYC).", "r²SCAN+rVV10 relaxation, 4 runs (55 atoms): from 15 s (12 k-points, 10 steps) to 46 s (18 k-points, 15 steps) on 16 vCPUs (AMD EPYC), summing to 97 s.", "r²SCAN+rVV10 single point with band energies, 3 runs (55 atoms, 24 k-points): from 9 s (bands at 15 k-points) to 28 s (bands at 108 k-points) on 16 vCPUs (AMD EPYC), summing to 55 s.", "Together these used 49 vCPU-minutes."]}}